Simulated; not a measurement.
{"formula": "Cs2TlNi2F7", "space_group": "I4/mmm", "property": "relaxed structure and formation energy", "method": {"name": "r²SCAN+U (U = 2.4 eV on Ni)", "program": "our DFT code", "known_error": "On oxides and halides with a U in our tests, it missed measured formation enthalpies by 0.03 eV per atom and volumes by 1% on average. Its competing phases and elements may have used any of our builds. Put on one zero, their energies agreed within 0.13 meV per atom in nine of ten, but about one magnetic run in fifty ended in another state."}, "notes": ["A learned potential took the relaxation's first steps, and DFT finished it. No distortion of lower symmetry was looked for, except any that an order of spins or orbitals brings, so the crystal may be unstable against one.", "The values with spin–orbit coupling rest on a further run, with no atom moved and the spins started along c. All the others leave it out. In our tests on six compounds, our DFT code and VASP differed by 0.01 eV per atom on average in the coupling's effect on the formation energy.", "The hull is built from a list of measured and predicted phases of these elements, in the same method. Most of those were relaxed by a learned potential and then loosely by DFT, which in a few left the potential's cell as it was.", "The energies of the metals with a U, and of O₂, F₂ and Cl₂, each have a shift that is fitted to measured formation enthalpies.", "In our tests on fluorides of Cr and Co, the method favoured the metal's higher valence by about 0.2 eV per metal atom, which bears on the energy above the hull.", "A label such as F1 counts that element's sites, in the structure's order.", "The formation energy is relative to bcc Cs, hcp Tl, Ni's fitted energy and F₂'s fitted energy.", "Our list of phases has no other structure of this formula, so none was compared.", "Its gap is called direct or indirect in the zone of the magnetic cell, which is twice as large as the crystal's primitive cell and folds its bands.", "In our tests on five chlorides and bromides, the gap in r²SCAN with a U was up to 1.5 eV too narrow. We have tested no fluoride, whose gap may be several eV too narrow.", "r²SCAN+U can choose the wrong magnetic order, or give one to a crystal that really has none."], "values": {"formation_energy_eV_per_atom": -2.489, "energy_above_hull_meV_per_atom": 18, "band_gap_eV": 4.06, "gap_is_direct": true, "least_direct_gap_eV": 4.06, "density_g_per_cm3": 6.05, "volume_Å3_per_atom": 16.47, "magnetic_order": "antiferromagnetic", "kind_of_order_is_decided_in_this_method": true, "net_moment_μB_per_formula_unit": 0.0, "formation_energy_with_spin_orbit_eV_per_atom": -2.472, "band_gap_with_spin_orbit_eV": 4.03, "dimensions_of_bonding": 3, "is_polar": false, "nearest_neighbours_Å": {"Ni–F": 1.99, "Tl–F": 2.91, "Cs–F": 2.95}, "neighbours": {"Cs": "9 F (4 at 2.95, 4 at 3.02 and 1 at 3.21 Å)", "Tl": "12 F (8 at 2.91 and 4 at 2.94 Å) [TlF₁₂ cuboctahedron]", "Ni": "6 F (1 at 1.99, 1 at 2.02 and 4 at 2.08 Å) [NiF₆ octahedron]", "F1": "2 Ni at 2.02 Å (180° apart) and 4 Tl at 2.94 Å", "F2": "1 Ni at 1.99 Å and 5 Cs (4 at 2.95 and 1 at 3.21 Å)", "F3": "2 Ni at 2.08 Å (179° apart), 2 Tl at 2.91 Å and 2 Cs at 3.02 Å"}, "shortest_distances_of_other_pairs_Å": {"Tl–Ni": 3.57, "Cs–Ni": 3.67}, "lowest_mixture_of_other_formulas": [{"formula": "Cs4Ni3F10", "space_group": "Cmce", "share_of_atoms": 0.708, "formation_energy_eV_per_atom": -2.671, "structure_is_from": "the Materials Project"}, {"formula": "Tl2NiF4", "space_group": "I4/mmm", "share_of_atoms": 0.292, "formation_energy_eV_per_atom": -2.107, "structure_is_from": "the Materials Project"}], "energy_above_that_mixture_meV_per_atom": 18}, "structure": {"cell": {"a": 4.156, "c": 22.889}, "sites": [["Cs", "4e", 0, 0, 0.1847], ["Tl", "2a", 0, 0, 0], ["Ni", "4e", 0, 0, 0.4116], ["F", "2b", 0, 0, 0.5], ["F", "4e", 0, 0, 0.3248], ["F", "8g", 0, 0.5, 0.0891]], "relaxed_in": "r²SCAN+U (U = 2.4 eV on Ni)", "before_relaxation": {"source": "a calculated one from the Alexandria database", "space_group": "I4/mmm", "cell": {"a": 4.213, "c": 23.115}, "sites": [["Cs", "4e", 0, 0, 0.1845], ["Tl", "2a", 0, 0, 0], ["Ni", "4e", 0, 0, 0.4112], ["F", "2b", 0, 0, 0.5], ["F", "4e", 0, 0, 0.3241], ["F", "8g", 0, 0.5, 0.0894]]}}, "notes_on_the_results": {"notes": ["Through its 12 F, Tl shares faces with 4 Tl and 8 Ni, and corners with 4 Tl. Through its 6 F, Ni shares faces with 4 Tl, and corners with 5 Ni (Ni–F–Ni 179 to 180°). That count leaves out Cs.", "Occupations of the d shells' natural orbitals, out of 1 for each spin, with U = 2.4 eV on Ni: Ni, majority 1.00 × 4, 0.99 and minority 1.00 × 3, 0.11, 0.09."]}, "run_times": {"relaxation_and_ground_state": ["The learned potential PET-OMat, first guess at the structure, which DFT may not use (12 atoms): 10 s on 4 vCPUs (AMD EPYC).", "Our DFT code, r²SCAN+U single point, 12 runs: from 10 s (12 atoms, 49 k-points, light settings) to 36 s (24 atoms, 32 k-points, spin-polarised, light settings) on 4 vCPUs (Intel Xeon), summing to 3.6 min.", "Our DFT code, r²SCAN+U single point, 3 runs (24 atoms, spin-polarised): from 8 s (36 k-points, light settings) to 11 s (100 k-points) on 16 vCPUs (Intel Xeon), summing to 28 s.", "Our DFT code, r²SCAN+U relaxation (12 atoms, 49 k-points, spin-polarised, 5 steps): 22 s on 4 vCPUs (Intel Xeon).", "Our DFT code, r²SCAN+U single point with band energies, 3 runs (24 atoms, spin-polarised): from 15 s (24 k-points, bands at 9 k-points) to 46 s (100 k-points, bands at 48 k-points) on 16 vCPUs (Intel Xeon), summing to 94 s.", "Our DFT code, r²SCAN+U+SOC single point with band energies (24 atoms, 24 k-points, bands at 9 k-points): 35 s on 16 vCPUs (Intel Xeon).", "Together these used 59 vCPU-minutes."]}}